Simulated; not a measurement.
{"formula": "LaY3O6", "space_group": "C2", "property": "Seebeck coefficient against doping and temperature", "of": {"carriers": "electrons"}, "method": {"name": "Boltzmann equation at a constant relaxation time, on r²SCAN's bands with spin–orbit coupling", "program": "The DFT code and BoltzTraP2 26.3.1", "known_error": "In our only tests with gaps over 1 eV in r²SCAN, on three oxides and TiCoSb, whose gaps reach 2.2 eV, it fell short of all 14 measured coefficients, typically by a third."}, "notes": ["BoltzTraP2 interpolated the bands from 126 k-points that symmetry leaves distinct, and misses further points near the edges by about 2 meV.", "Each mass is that of one parabolic band with as many electrons and the same conductivity or Seebeck coefficient.", "The values without an axis are for grains of all orientations side by side. In so low a symmetry the axes are the conductivity's principal ones, which are found anew at each doping and temperature.", "While one sign of carrier conducts, the coefficient depends on how the relaxation time changes with energy, and not on its length. The second set of values has scattering in proportion to the density of states, which in doped crystals missed measurements by more, nearly always falling short, and sometimes had the wrong sign.", "The highest power factor is sought among the dopings of 10¹⁷ to 10²¹ per cm³ that give the coefficient the carriers' own sign, and leave the Fermi level within 0.5 eV of the gap.", "Doping only moves the Fermi level in the static crystal's bands, which is crude at 10²¹ per cm³. Phonon drag and polarons are left out, and whether the crystal can be so doped or so heated isn't calculated.", "The remaining notes are on the crystal's structure and ground state.", "The gap in r²SCAN is typically 20 to 30% too narrow, by our tests."], "values": {"net_doping_per_cm3": [1e+18, 1e+19, 1e+20, 1e+21], "seebeck_coefficient_microvolt_per_K": {"300 K": [-432, -239, -84, -9], "600 K": [-523, -327, -147, -14], "900 K": [-575, -378, -189, -29]}, "seebeck_coefficient_with_scattering_by_density_of_states_microvolt_per_K": {"300 K": [-378, -190, -50, 24], "600 K": [-467, -272, -97, 33], "900 K": [-518, -321, -134, 23]}, "seebeck_coefficient_by_axis_microvolt_per_K": {"best conducting": {"300 K": [-432, -239, -84, -10], "600 K": [-524, -327, -147, -17], "900 K": [-576, -379, -190, -32]}, "second": {"300 K": [-432, -239, -84, -11], "600 K": [-524, -327, -148, -16], "900 K": [-576, -379, -190, -30]}, "third": {"300 K": [-431, -239, -84, -6], "600 K": [-522, -326, -146, -10], "900 K": [-574, -376, -187, -24]}}, "conductivity_over_relaxation_time_1e18_per_ohm_m_s": {"300 K": [0.043, 0.43, 3.9, 22], "600 K": [0.04, 0.39, 3.7, 19], "900 K": [0.035, 0.34, 3.2, 16]}, "conductivity_over_relaxation_time_by_axis_1e18_per_ohm_m_s": {"best conducting": {"300 K": [0.044, 0.44, 4.0, 23], "600 K": [0.04, 0.4, 3.8, 20], "900 K": [0.036, 0.35, 3.3, 17]}, "second": {"300 K": [0.044, 0.44, 4.0, 23], "600 K": [0.04, 0.4, 3.7, 20], "900 K": [0.035, 0.35, 3.3, 17]}, "third": {"300 K": [0.042, 0.41, 3.8, 20], "600 K": [0.038, 0.38, 3.5, 18], "900 K": [0.033, 0.33, 3.1, 15]}}, "fermi_level_above_the_conduction_band_bottom_eV": {"300 K": [-0.06, 0.0, 0.12, 0.43], "600 K": [-0.19, -0.06, 0.09, 0.41], "900 K": [-0.33, -0.15, 0.05, 0.37]}, "conductivity_mass_in_electron_masses": {"300 K": [0.65, 0.66, 0.71, 1.3], "600 K": [0.71, 0.72, 0.77, 1.5], "900 K": [0.81, 0.82, 0.88, 1.7]}, "seebeck_mass_in_electron_masses": {"300 K": [0.62, 0.62, 0.63, 0.31], "600 K": [0.63, 0.63, 0.64, 0.24], "900 K": [0.63, 0.63, 0.63, 0.32]}, "highest_power_factor_over_relaxation_time_1e10_W_per_m_K2_s": {"300 K": 3.1, "600 K": 7.9, "900 K": 12}, "doping_at_that_power_factor_per_cm3": {"300 K": 4e+19, "600 K": 1e+20, "900 K": 1e+20}, "seebeck_coefficient_at_that_power_factor_microvolt_per_K": {"300 K": -137, "600 K": -147, "900 K": -166}, "gap_of_these_bands_eV": 4.14}, "structure": {"cell": {"a": 15.293, "b": 10.789, "c": 10.785, "beta": 134.85}, "sites": [["La", "2a", 0, 0, 0], ["La", "2a", 0, 0.4939, 0], ["La", "4c", 0.03, 0.7764, 0.2831], ["Y", "2b", 0, 0.0609, 0.5], ["Y", "2b", 0, 0.5543, 0.5], ["Y", "4c", 0.0344, 0.2758, 0.7812], ["Y", "4c", 0.2415, 0.2789, 0.7386], ["Y", "4c", 0.2485, 0.5261, 0.9667], ["Y", "4c", 0.2487, 0.0262, 0.5339], ["Y", "4c", 0.2497, 0.2742, 0.249], ["O", "4c", 0.1056, 0.4049, 0.7045], ["O", "4c", 0.114, 0.1517, 0.0087], ["O", "4c", 0.1152, 0.1755, 0.4747], ["O", "4c", 0.1156, 0.9096, 0.5266], ["O", "4c", 0.1232, 0.3699, 0.2684], ["O", "4c", 0.1227, 0.6482, 0.2189], ["O", "4c", 0.123, 0.6698, 0.7568], ["O", "4c", 0.1317, 0.8761, 0.993], ["O", "4c", 0.1519, 0.1361, 0.7811], ["O", "4c", 0.1534, 0.6302, 0.5256], ["O", "4c", 0.1565, 0.4112, 0.0219], ["O", "4c", 0.1591, 0.9171, 0.2917]], "relaxed_in": "r²SCAN", "starting_structure": "a guess, made by putting other elements into another crystal's structure, and relaxing or resizing it with learned potentials"}, "ground_state": {"method": "r²SCAN", "program": "dft", "energy_above_hull_meV_per_atom": 22, "magnetic_order": "none"}, "notes_on_the_results": {"notes": ["The bands have a gap of 4.14 eV, against a gap of 4.17 eV without spin–orbit coupling. r²SCAN puts empty f bands too low and filled ones too high, so these results would be unreliable if the narrow f bands of La lay near a band edge, which this calculation doesn't tell.", "Within 0.3 eV of their bottom, the conduction bands have minima at Γ (one valley)."]}, "run_times": {"this_property": ["r²SCAN+SOC single point with band energies, 3 runs (40 atoms, 24 k-points): from 1.8 min (bands at 24 k-points) to 5.8 min (bands at 116 k-points) on 16 vCPUs (AMD EPYC), summing to 9.6 min.", "BoltzTraP2, band interpolation and Boltzmann transport (40 atoms, 74 bands, 126 irreducible k-points): 8 s on 4 vCPUs (AMD EPYC).", "BoltzTraP2, band interpolation and search for valleys (40 atoms, 74 bands, 126 irreducible k-points): 2 s on 4 vCPUs (AMD EPYC).", "Together these used 2.6 vCPU-hours."]}}